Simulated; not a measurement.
{"formula": "Sc2Zr5In", "space_group": "Amm2", "property": "relaxed structure and formation energy", "method": {"name": "r²SCAN", "program": "dft", "known_error": "On alloys and other crystals with few anions or none in our tests, it missed measured formation enthalpies by 0.05 eV per atom and volumes by 1.5% on average. Its competing phases and elements may have used any of our builds. Put on one zero, their energies agreed within 0.13 meV per atom in nine of ten, but about one magnetic run in fifty ended in another state."}, "notes": ["A learned potential took the relaxation's first steps, and DFT finished it. No distortion of lower symmetry was looked for, except any that an order of spins or orbitals brings, so the crystal may be unstable against one.", "The hull is built from a list of measured and predicted phases of these elements, in the same method. Most of those were relaxed by a learned potential and then loosely by DFT, which in a few left the potential's cell as it was.", "In our tests the cohesive energies of 22 transition metals missed by 0.4 eV per atom on average, and a compound carries its elements' errors in proportion.", "The states at the Fermi level are averaged over about 0.1 eV.", "A label such as Sc1 counts that element's sites, in the structure's order.", "The formation energy is relative to hcp Sc (ferromagnetic in r²SCAN, unlike the real metal; the moments lower that metal by about 40 meV per Sc atom), ω-Zr (lower in r²SCAN than its usual form) and tetragonal In.", "Our list of phases has no other structure of this formula, so none was compared."], "structure": {"cell": {"a": 5.135, "b": 6.473, "c": 11.201}, "sites": [["Sc", "2a", 0, 0, 0], ["Sc", "2b", 0.5, 0, 0.338], ["Zr", "2a", 0, 0, 0.507], ["Zr", "4d", 0, 0.2451, 0.7543], ["Zr", "4e", 0.5, 0.2441, 0.5851], ["In", "2b", 0.5, 0, 0.8384]], "relaxed_in": "r²SCAN", "before_relaxation": {"source": "a calculated one from the Open Quantum Materials Database", "space_group": "Amm2", "cell": {"a": 5.144, "b": 6.437, "c": 11.18}, "sites": [["Sc", "2a", 0, 0, 0], ["Sc", "2b", 0.5, 0, 0.3381], ["Zr", "2a", 0, 0, 0.5074], ["Zr", "4d", 0, 0.2466, 0.7535], ["Zr", "4e", 0.5, 0.2453, 0.5861], ["In", "2b", 0.5, 0, 0.8387]]}}, "values": {"formation_energy_eV_per_atom": -0.09, "energy_above_hull_meV_per_atom": 92, "cohesive_energy_eV_per_atom": 4.95, "band_gap_eV": 0.0, "states_at_fermi_level_per_eV_per_atom": 1.15, "unenhanced_sommerfeld_coefficient_mJ_per_K2_per_mol_of_atoms": 2.71, "density_g_per_cm3": 5.9, "volume_Å3_per_atom": 23.27, "magnetic_order": "none", "list_of_orders": [{"order": "parallel spins", "energy_meV_per_magnetic_atom": -0.4}, {"order": "no moments", "energy_meV_per_magnetic_atom": 0}], "dimensions_of_bonding": 3, "is_polar": true, "nearest_neighbours_Å": {"Sc–In": 3.14, "Zr–Zr": 3.14, "Zr–In": 3.16, "Sc–Zr": 3.18}, "neighbours": {"Sc1": "2 In at 3.14 Å and 10 Zr at 3.18 to 3.29 Å [anticuboctahedron]", "Sc2": "10 Zr (8 at 3.19 and 2 at 3.28 Å) and 2 In at 3.24 Å [anticuboctahedron]", "Zr1": "8 Zr (4 at 3.14, 2 at 3.19 and 2 at 3.28 Å) and 4 Sc (2 at 3.19 and 2 at 3.24 Å) [anticuboctahedron]", "Zr2": "2 In at 3.16 Å, 6 Zr at 3.17 to 3.30 Å and 4 Sc (1 at 3.18, 2 at 3.19 and 1 at 3.29 Å) [anticuboctahedron]", "Zr3": "6 Zr at 3.14 to 3.31 Å, 4 Sc (1 at 3.19, 2 at 3.20 and 1 at 3.28 Å) and 2 In at 3.22 and 3.25 Å [anticuboctahedron]", "In": "4 Sc (2 at 3.14 and 2 at 3.24 Å) and 8 Zr (4 at 3.16, 2 at 3.22 and 2 at 3.25 Å) [anticuboctahedron]"}, "lowest_mixture_of_other_formulas": [{"formula": "ScZr8", "space_group": "P6/mmm", "share_of_atoms": 0.592, "formation_energy_eV_per_atom": -0.02, "structure_is_by_analogy": true}, {"formula": "Sc2In", "space_group": "P6_3/mmc", "share_of_atoms": 0.276, "formation_energy_eV_per_atom": -0.477, "structure_is_from": "the Materials Project"}, {"formula": "Zr3In", "space_group": "Pm-3m", "share_of_atoms": 0.132, "formation_energy_eV_per_atom": -0.298, "structure_is_from": "the Materials Project"}], "energy_above_that_mixture_meV_per_atom": 92}, "notes_on_the_results": {"notes": ["No state is clearly lower than this one, of those found from 11 collinear starts. The list's distances and energies, per magnetic atom, are from rougher runs with fewer k-points, on the structure relaxed from parallel spins. With the two compared states relaxed and with the full k-points, the lowest of them lies 0.2 meV per magnetic atom below this state, which is too little to count. The atoms that count as magnetic here are all of the Sc and 2/5 of the Zr."]}, "run_times": {"relaxation_and_ground_state": ["The learned potential PET-MAD, first guess at the structure, which DFT may not use (8 atoms): 20 s on 4 vCPUs (AMD EPYC).", "r²SCAN single point, 15 runs (8 atoms): from 16 s (252 k-points, light settings) to 60 s (252 k-points, spin-polarised, light settings) on 4 vCPUs, summing to 10 min.", "r²SCAN single point, 8 runs (spin-polarised): from 16 s (8 atoms, 252 k-points, light settings) to 56 s (16 atoms, 126 k-points, light settings) on 16 vCPUs (AMD EPYC), summing to 4.5 min.", "r²SCAN relaxation (8 atoms, 192 k-points, 6 steps): 17 s on 16 vCPUs (AMD EPYC).", "r²SCAN single point with band energies (8 atoms, 252 k-points, bands at 202 k-points): 13 s on 16 vCPUs (AMD EPYC).", "Together these used 2.0 vCPU-hours."]}}